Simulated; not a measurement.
{"formula": "NbB", "space_group": "Cmcm", "property": "pair of antisites", "of": {"defect": "B and Nb on each other's sites", "ends_as": "another defect, in which an exchanged atom lies far from the site that it was given", "charge": 0}, "method": {"name": "r²SCAN supercell, relaxed in a fixed cell", "program": "dft", "known_error": "It wasn't checked against measurement; in seven tests a larger cell changed it by up to 0.34 eV, and may change it by more where the two atoms aren't neighbours or leave their sites."}, "notes": ["Two nearby atoms of unlike elements, from among B and Nb, were exchanged in a supercell of 60 atoms that repeats every 9.3 Å, and all atoms were relaxed in the fixed cell."], "caution": "Some of these results are doubtful; see the notes after them.", "values": {"energy_to_exchange_two_nearby_atoms_eV": 9.4}, "structure": {"cell": {"a": 3.299, "b": 8.744, "c": 3.166}, "sites": [["Nb", "4c", 0, 0.1453, 0.25], ["B", "4c", 0, 0.4417, 0.25]], "relaxed_in": "r²SCAN", "starting_structure": "a measured one from the Crystallography Open Database"}, "ground_state": {"method": "r²SCAN", "program": "dft", "energy_above_hull_meV_per_atom": 0, "magnetic_order": "none"}, "notes_on_the_results": {"notes": ["The cheapest pair that stays exchanged is B–Nb (2.59 Å), whose exchange takes 9.40 eV.", "The exchanged Nb ends 1.2 Å and the exchanged B ends 1.0 Å from the site that it was given, so the energy is that of what the swap turns into, and not of a plain pair of antisites. The distances that shorten by 0.4 Å or more, to under 3.6 Å, are 1 B–Nb from 2.99 to 2.14 Å, 2 Nb–Nb from 4.09 to 3.43 Å, 1 B–Nb from 3.17 to 2.65 Å, 2 Nb–Nb from 4.20 to 3.57 Å, 4 B–B from 2.42 to 1.91 Å, 4 B–Nb from 4.06 to 3.11 Å and 4 more, which may include new bonds. Besides, 1 B and 1 Nb move by 1.0 to 1.2 Å.", "A learned potential (PET-OMat) gave DFT its first guess. It also pushed the atoms around this pair to look for other minima, and the lowest that it reached in that way led DFT to a higher form. Also relaxed: B–Nb (2.59 Å) from a pushed guess, 0.09 eV higher. B–Nb (2.41 Å) and B–Nb (2.43 Å) don't count, since in that potential one of the two atoms goes back to its own site."]}, "run_times": {"this_property": ["The learned potential PET-OMat, relaxations of a supercell with an antisite pair (60 atoms, 3 defect positions): 37 s on 16 vCPUs (Intel Xeon).", "r²SCAN relaxation in a fixed cell, 3 runs (60 atoms, 3×3×3 k-mesh): from 2.6 min (5 steps) to 5.2 min (6 steps) on 16 vCPUs, summing to 11 min.", "r²SCAN single point, 7 runs: from 8 s (4 atoms, 3,150 k-points) to 3.0 min (60 atoms, 210 k-points) on 16 vCPUs (AMD EPYC), summing to 14 min.", "r²SCAN single point (4 atoms, 405 k-points): 2 s on 4 vCPUs (AMD EPYC).", "Together these used 7.0 vCPU-hours.", "Its runs, timed or not, include those on the perfect crystal."]}}